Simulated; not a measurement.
{"series": "Sb in place of S at the dislocations of ZnS", "what_changes": "the dislocation", "about": "These values are gathered from the members' own records, and the series may have further members that aren't given here. A pair of members is compared in the methods that have both. The methods disagree on it if two put it in opposite orders, each by more than any stated margin, and it's otherwise too close to tell if one is within that margin. Signs are counted likewise. A percentage is null where the mean size is within the margin. Agreement between methods doesn't show that they're right.", "quantities": [{"quantity": "the binding energy at the best place found, with the Fermi level at mid-gap unless a note says otherwise, in eV (positive for attraction)", "methods_and_checks": ["Plane-wave PAW DFT, on periodic arrays of dislocations 1 to 4 nm apart. r²SCAN relaxed the structures, and the other methods are single points. This kind of calculation missed its small check against measurements. In Si, r²SCAN binds neutral O 44% and neutral B 90% more strongly than measured, and neutral Au 53% more weakly, though measurements average over sites. A weaker check of sites, mostly against images of nitride alloys, passed with 9 of 10: in eight cases in GaN, AlN and diamond (four from one experiment) r²SCAN puts the solute on the observed side of the core, as its size alone would, and in GaN it picks the dislocation that gathers more Al, but not the one that gathers more Mg. Binding energies in other hosts, and the charge levels, are unchecked."], "members": [{"member": "30° Shockley partial (S core)", "note": "Its charge is +1 at the core and −1 in the perfect crystal. Its record lists doubts.", "r²SCAN": 1.52, "HSE06": 1.95, "dielectric-dependent r²SCAN hybrid": 1.75}, {"member": "30° Shockley partial (Zn core)", "note": "Its charge is −1 at the core and −1 in the perfect crystal. Its record lists doubts.", "r²SCAN": 1.23, "HSE06": 1.3, "dielectric-dependent r²SCAN hybrid": 1.28}, {"member": "perfect screw dislocation (shuffle set)", "note": "Its charge is +1 at the core and −1 in the perfect crystal. Its record lists doubts.", "r²SCAN": 0.45, "HSE06": 0.64, "dielectric-dependent r²SCAN hybrid": 0.57}], "agreement": {"margin": 0.03, "all methods": {"on_each_member's_sign": {"agree": 3, "disagree": 0}, "on_each_pair's_order": {"agree": 3, "disagree": 0}}, "HSE06 against r²SCAN": {"on_each_member's_sign": {"agree": 3, "disagree": 0}, "on_each_pair's_order": {"agree": 3, "disagree": 0}, "mean_difference": 0.23, "mean_absolute_difference_as_percent_of_the_mean_size": 21.6, "mean_absolute_difference_in_changes_between_members_as_percent_of_their_mean_size": 33.6}, "dielectric-dependent r²SCAN hybrid against r²SCAN": {"on_each_member's_sign": {"agree": 3, "disagree": 0}, "on_each_pair's_order": {"agree": 3, "disagree": 0}, "mean_difference": 0.133, "mean_absolute_difference_as_percent_of_the_mean_size": 12.5, "mean_absolute_difference_in_changes_between_members_as_percent_of_their_mean_size": 16.8}}}]}